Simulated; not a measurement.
{"formula": "TiNbFe2", "space_group": "P4/mmm", "property": "relaxed structure and formation energy", "method": {"name": "r²SCAN", "program": "dft", "known_error": "On magnetic metals in our tests, it missed measured formation enthalpies by 0.08 eV per atom and volumes by 2% on average. Its competing phases and elements may have used any of our builds. Put on one zero, their energies agreed within 0.13 meV per atom in nine of ten, but about one magnetic run in fifty ended in another state."}, "notes": ["A learned potential took the relaxation's first steps, and DFT finished it. No distortion of lower symmetry was looked for, except any that an order of spins or orbitals brings, so the crystal may be unstable against one.", "The hull is built from a list of measured and predicted phases of these elements, in the same method. Most of those were relaxed by a learned potential and then loosely by DFT, which in a few left the potential's cell as it was.", "In our tests the cohesive energies of 22 transition metals missed by 0.4 eV per atom on average, and a compound carries its elements' errors in proportion.", "The states at the Fermi level are averaged over about 0.1 eV.", "The formation energy is relative to ω-Ti (lower in r²SCAN than its usual form), bcc Nb and ferromagnetic bcc Fe.", "r²SCAN puts the magnetic metals Cr, Fe and Co too low in energy beside many of their compounds, so one that has been made can seem unstable, most of all where that element is among its competing phases. In our tests, the formation energies of CoSb, Co₂P, Zr₂Co, HfCo₂, FeGe, FeSi and Cr₃Si lay about 0.1 to 0.2 eV per atom above measured ones, but those of Pt's alloys with Cr or Fe (CrPt₃, FePt, FePt₃ and Fe₃Pt) lay about as far below.", "r²SCAN can give a metal moments that are too large, or that the real one lacks, and can choose the wrong order."], "values": {"formation_energy_eV_per_atom": -0.069, "energy_above_hull_meV_per_atom": 94, "cohesive_energy_eV_per_atom": 5.18, "band_gap_eV": 0.0, "states_at_fermi_level_per_eV_per_atom": 0.84, "unenhanced_sommerfeld_coefficient_mJ_per_K2_per_mol_of_atoms": 1.99, "density_g_per_cm3": 7.46, "volume_Å3_per_atom": 14.04, "magnetic_order": "ferrimagnetic", "kind_of_order_is_decided_in_this_method": true, "net_moment_μB_per_formula_unit": 1.38, "dimensions_of_bonding": 3, "is_polar": false, "nearest_neighbours_Å": {"Ti–Fe": 2.62, "Nb–Fe": 2.64}, "neighbours": {"Ti": "8 Fe at 2.62 Å, 4 Ti at 3.04 Å and 2 Nb at 3.04 Å", "Nb": "8 Fe at 2.64 Å, 4 Nb at 3.04 Å and 2 Ti at 3.04 Å", "Fe": "4 Ti at 2.62 Å, 4 Nb at 2.64 Å and 6 Fe (1 at 3.01, 4 at 3.04 and 1 at 3.08 Å)"}, "lowest_mixture_of_other_formulas": [{"formula": "TiFe2", "space_group": "Fd-3m", "share_of_atoms": 0.75, "formation_energy_eV_per_atom": -0.218, "structure_is_by_analogy": true}, {"formula": "Nb", "share_of_atoms": 0.25}], "energy_above_that_mixture_meV_per_atom": 94}, "structure": {"cell": {"a": 3.038, "c": 6.088}, "sites": [["Ti", "1a", 0, 0, 0], ["Nb", "1b", 0, 0, 0.5], ["Fe", "2h", 0.5, 0.5, 0.2468]], "relaxed_in": "r²SCAN", "before_relaxation": {"source": "a calculated one from the Alexandria database", "space_group": "P4/mmm", "cell": {"a": 3.014, "c": 6.043}, "sites": [["Ti", "1a", 0, 0, 0], ["Nb", "1b", 0, 0, 0.5], ["Fe", "2h", 0.5, 0.5, 0.2424]]}}, "notes_on_the_results": {"notes": ["Another structure of this formula, one built by analogy in space group Fm-3m, lies 12 meV per atom below the crystal. That structure has a formation energy of −0.081 eV per atom and 14.0 Å³ per atom, and is listed with 4 atoms in its primitive cell. On its own mesh of k-points, that structure's gap is zero in r²SCAN.", "The TiFe₂ in the mixture lies 7 meV per atom below a measured form, which is in space group P6_3/mmc (COD 1539904)."]}, "run_times": {"relaxation_and_ground_state": ["The learned potential PET-OMat, first guess at the structure, which DFT may not use (4 atoms): 9 s on 4 vCPUs (Intel Xeon).", "r²SCAN single point, 3 runs (4 atoms, spin-polarised): from 21 s (192 k-points) to 36 s (720 k-points, light settings) on 4 vCPUs (Intel Xeon), summing to 80 s.", "r²SCAN relaxation, 2 runs (4 atoms, 648 k-points, spin-polarised): 41 s (6 steps) and 47 s (7 steps) on 4 vCPUs (Intel Xeon).", "r²SCAN relaxation, 3 runs (spin-polarised): from 16 s (4 atoms, 3,872 k-points, 7 steps) to 17 s (4 atoms, 3,872 k-points, 4 steps) on 16 vCPUs, summing to 50 s.", "r²SCAN single point, 19 runs (light settings): from 6 s (4 atoms, 810 k-points) to 42 s (8 atoms, 360 k-points, spin-polarised) on 4 vCPUs (Intel Xeon), summing to 6.1 min.", "r²SCAN single point, 2 runs (8 atoms, 400 k-points, spin-polarised, light settings): 7 to 8 s each on 16 vCPUs.", "r²SCAN single point with band energies (4 atoms, 3,872 k-points, bands at 337 k-points, spin-polarised): 11 s on 16 vCPUs (Intel Xeon).", "Together these used 57 vCPU-minutes."]}}